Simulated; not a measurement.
{"reaction": "[Ti(OH)₄(H₂O)₂] + C₂F₃O₂⁻ + H⁺ ⇌ [TiO(C₂F₃O₂)(OH)(H₂O)₃] + H₂O", "what": "Exchange of hydroxide, oxide or water for C₂F₃O₂⁻, and a proton, to give Ti(IV) with 1 × trifluoroacetate, at a net charge of 0", "ligand": {"name": "trifluoroacetate", "as_a_neutral_molecule": "C₂HF₃O₂", "SMILES_without_its_movable_protons,_and_with_its_donors_numbered": "[O-:1]C(C(F)(F)F)=[O:2]"}, "about": "An equilibrium in water at 25 °C and infinite dilution, of the sort that decides what wet etches, cleans and polishes dissolve and keep in solution. A complex here has one central atom, and is given in its lowest form found, with whatever number of bound waters that has. Ions and ligands are crossed to fill series, so many of these species would really precipitate, polymerise or react further, or form too slowly to be seen, and none of that is considered.", "series": ["Exchange of hydroxide, oxide or water for C₂F₃O₂⁻, and a proton, to give M(IV) with 1 × trifluoroacetate, at a net charge of 0", "Exchange of hydroxide, oxide or water for L, with a charge of −1, and a proton, to give Ti(IV) with 1 × L, at a net charge of 0", "Exchange of hydroxide, oxide or water for C₂F₃O₂⁻, and a proton, to give Ti(IV) with n × trifluoroacetate, at a net charge of 0", "Exchange of hydroxide, oxide or water for C₂F₃O₂⁻, and a proton, to give Ti(IV) with 1 × trifluoroacetate, at a net charge of q"], "method": {"solvent": "There are two models of the water, both inside a continuum. The fuller one gives each solute 12 explicit outer waters, beyond any that are bound to its centre. The other has no outer waters. The continuum has no hydrogen bonds, and hydrates small or highly charged ions too weakly, so without outer waters a reaction that neutralises charge is often too favourable by many powers of ten.", "structures": "The learned potential OrbMol-v2, with a cheap continuum and corrections from DFT, searched the number of bound waters, the donors, the protons' places, the shape and the conformation. The lowest forms were then relaxed in B3LYP-D4 by PySCF, in C-PCM water with SMD's radii, with def2-SVP on H to F, def2-TZVP on heavier atoms (less the main groups' f functions), and diffuse functions on N, chalcogens and halogens. They were ranked by their free energy in ωB97M-V, the main method, less 8 kJ/mol for each bound water, which is our estimate of its gain from outer waters. The lowest was given outer waters, as were any close second and any likely form with one or two more bound waters, which may last only among outer ones. The lowest of those was then taken, by that method and the potential's vibrations, or by DFT's own where those were in doubt. It's used in every method. The model with no outer waters uses the form from which that cluster was begun, which needn't be its own lowest. Except under its clusters, a species is described below as it is with no outer waters.", "outer_waters": "The learned potential searched about 250 arrangements of the outer waters on that form, and B3LYP-D4 relaxed the whole of the likeliest cluster in which the solute keeps its protons and ligands. Its vibrations are from one-sided differences of DFT's forces, less the potential's estimate of their anharmonic error. A solute X has the chemical potential of X(H₂O)₁₂, less that of (H₂O)₁₂ at a twelfth of the liquid's concentration. One minimum so stands for the liquid's many arrangements. Bound waters may come off as it relaxes, which leaves more than 12 outer ones, and those further ones are subtracted at water's own chemical potential. The solute's conformation isn't searched again among the waters, so it may keep an inner hydrogen bond that they would really open. A free ligand, or an ion with only water's ligands, usually has the mean of two or three independent searches. Any CCSD(T) value with outer waters is ωB97M-V's, plus what CCSD(T) changes in the reaction without them, in which each proton is for this counted as H₃O⁺ less H₂O. There is none if a species has another form among the waters.", "free_energies": "All methods share the terms for nuclear motion: a rigid rotor with B3LYP-D4's unscaled harmonic vibrations, from differences of its forces, with Grimme's free-rotor entropy for modes under about 100 cm⁻¹. Small imaginary wavenumbers, which waters' nearly free turns often give, count as real. The terms include the spin's multiplicity and the symmetry number, which for a complex and its clusters is that of its donors on the nearest ideal polyhedron, halved if it's chiral and its ligand isn't. A linear complex has the whole molecule's, if that is larger. Other forms, conformers and orbital degeneracy aren't counted. Solutes are at 1 mol/L, and water is the pure liquid.", "stand_ins": "So it searched again, with a closed-shell element standing in for the centre, for the outer waters of [Ti(OH)₄(H₂O)₂], and for the outer waters of [TiO(C₂F₃O₂)(OH)(H₂O)₃]. DFT relaxed both results with the real element, and the second was taken if it was clearly lower or a new form.", "energies": "Final energies are single points by PySCF, in the def2-TZVPD basis with density fitting, in SMD's continuum of water at 25 °C, with SMD18's radii for Br and I and at least 2 Å for each metal. Elements past Kr have def2's scalar-relativistic core potentials, and there is no other relativity, no spin–orbit coupling and no counterpoise correction. The second continuum is C-PCM, with 1.2 times the van der Waals radii (1.32 Å for H, and at least 2.4 Å for metals) and no surface tensions. The values in a vacuum are on the same structures. There most ions with two or more negative charges don't bind their last electrons, which only the basis holds in. CCSD(T) is a composite estimate of its basis limit in a vacuum, with ωB97M-V's solvation energy added: Hartree–Fock in quadruple zeta, MP2's correlation extrapolated from triple and quadruple zeta (both by PySCF), and Psi4's DLPNO-CCSD(T) less its local MP2 in triple zeta, with its normal cut-offs, but for a tight one on pairs and looser ones on triples. The bases are jun-cc-pV(n+d)Z for H, B to F and Al to Cl, cc-pwCVnZ for the d block, and aug-cc-pwCVnZ less its highest diffuse shell for the heavier p block, with core potentials from Cu on. The d block's outer cores and the heavier p block's d shells are correlated, and other cores are frozen. On 14 small reactions of ours, the local approximation was 0.014 eV (0.6% of their mean size) from canonical CCSD(T) on average, and at most 0.04 eV (3%), and bound every complex a little too weakly. ωB97M-V was repeated in def2-QZVPPD, as a check of the basis. Psi4 repeated ωB97M-V as a second code, with PCMSolver's IEF-PCM on the same spheres, in the median of five tilings. It began from PySCF's orbitals in a small basis, and took from PySCF SMD's surface tensions and any core potentials' integrals. The local approximation can err more for a metal's oxo ions than for other species. On seven such reactions it was within 0.04 eV of canonical CCSD(T) for four, and off by 1.0, 2.2 and 2.3 powers of ten for the rest, the last being for HMnO₄'s pKa with no outer waters, which it puts at −2.0 against the canonical −4.3 (about 50% off).", "water": "With outer waters, a water molecule's chemical potential is the step from (H₂O)₁₂ to (H₂O)₁₃, by the means of about 16 searches of each. Without them, it's that of one molecule in the continuum, at 55.34 mol/L.", "protons": "With outer waters, the proton's chemical potential is calculated, as the step from (H₂O)₁₂ to H⁺(H₂O)₁₂. Without them it isn't calculated: its hydration free energy is −1112.5 kJ/mol, which Tissandier and colleagues derived from measurements (as given by Kelly, Cramer and Truhlar, J. Phys. Chem. B 111, 408).", "properties": "Charges, spins and Wiberg's bond orders are of ωB97M-V's orbitals in SMD, in intrinsic atomic orbitals that are built on the free atoms' Hartree–Fock orbitals. The frontier levels are that calculation's too, where the lowest empty one is often a diffuse state, and the dipole is about the centre of mass.", "tests": "Of 464 species that were searched again with twice the starts, 13 came out over 14 kJ/mol lower with outer waters, which is 2.5 powers of ten in a constant, and 13 as much higher. The largest fall was 25 kJ/mol. Of 925 searches of outer waters on ions that had several, 1 ended over 25 kJ/mol above their middle one, or the lower of two. Such a stray is left out, but wouldn't be noticed in a complex with a ligand, which nearly always has only one. In 189 reactions with no outer waters, ωB97M-V/def2-QZVPPD was 2.9 kJ/mol from the main method on average (4.2% of their free energies' mean size). In 189 reactions with no outer waters, ωB97M-V by Psi4 was 0.9 kJ/mol from the main method on average (1.3% of their free energies' mean size).", "runs": "The runs below include those on rival forms, whose warnings needn't apply to the forms that are used."}, "results": [{"model": "with 12 outer waters", "equation": "[Ti(OH)₄(H₂O)₂] + C₂F₃O₂⁻ + H⁺ ⇌ [TiO(C₂F₃O₂)(OH)(H₂O)₃] + H₂O", "known_error": "We found too few measured constants of this sort to check it. As a rough guide, this is the check of our binding constants. Against 553 binding constants that were measured, or follow from measured constants, ωB97M-V's values with 12 outer waters were 2.5 powers of ten off on average (50% of their mean size), with a mean error of +1.8.", "scatter": "Independent searches of one solute's outer waters scatter by about 6 kJ/mol, which here is a standard deviation of about 1.4 in the value.", "log₁₀ K of exchange": {"ωB97M-V": 7.5, "PBE0-D3(BJ)": 6.7, "r²SCAN-D4": 5.1}}, {"model": "with no outer waters", "equation": "[Ti(OH)₄(H₂O)₂] + C₂F₃O₂⁻ + H⁺ ⇌ [TiO(C₂F₃O₂)(OH)(H₂O)₃] + H₂O", "known_error": "We found too few measured constants of this sort to check it. As a rough guide, this is the check of our binding constants. Against 553 binding constants that were measured, or follow from measured constants, ωB97M-V's values with no outer waters were 9.3 powers of ten off on average (185% of their mean size), with a mean error of +9.3.", "log₁₀ K of exchange": {"ωB97M-V": 3.4, "PBE0-D3(BJ)": 5.7, "r²SCAN-D4": 3.9, "LC-ωPBE-D3(BJ)": 7.0}, "in_another_continuum": {"ωB97M-V in C-PCM": 3.0}, "repeats": {"ωB97M-V": 3.44, "ωB97M-V/def2-QZVPPD": 4.17, "ωB97M-V by Psi4": 3.32}}], "free_energy's_parts_kJ_per_mol": {"ωB97M-V energy in a vacuum": -1405.2, "ωB97M-V SMD solvation": 192.4, "the protons' cited hydration": 1112.5, "B3LYP-D4 nuclear motion, with spin and symmetry": 80.6, "total with no outer waters": -19.7, "ωB97M-V change to the model with outer waters": -22.9, "total with 12 outer waters": -42.6}, "species": [{"species": "[Ti(OH)₄(H₂O)₂]", "spin": "singlet", "coordination_number": 6, "shape": "distorted octahedral", "opposite_each_other": ["H₂O and OH", "H₂O and OH", "OH and OH"], "bonds_to_the_centre": [{"donor": "OH", "B3LYP-D4_lengths_Å": [1.843, 1.851, 1.873, 1.9], "ωB97M-V_bond_orders": [0.96, 0.92, 0.86, 0.77]}, {"donor": "H₂O", "B3LYP-D4_lengths_Å": [2.32, 2.424], "ωB97M-V_bond_orders": [0.22, 0.17]}], "ωB97M-V_charges_e": {"Ti": 1.49, "OH, on average": -0.43, "H₂O, on average": 0.12}, "most_positive_proton": {"on": "O", "ωB97M-V_charge_e": 0.427, "B3LYP-D4_bond_length_Å": 0.97}, "ωB97M-V_levels_eV": {"highest filled": -10.737, "lowest empty": 0.595}, "ωB97M-V_dipole_D": 10.85, "ωB97M-V_SMD_solvation_energy_kJ_per_mol": -156.3, "CCSD_T1_diagnostic": 0.0224, "B3LYP-D4_zero_point_energy_kJ_per_mol": 260.5, "symmetry_number": 2, "searched": {"relaxations by the learned potential": 264, "constitutions ranked by DFT": 17, "forms that DFT began to relax": 7}, "other_forms": [{"form": "[Ti(OH)₄]", "spin": "singlet", "shape": "tetrahedral", "donors": {"OH": 4}, "free_energy_above_it_with_no_outer_waters_kJ_per_mol": {"ωB97M-V": -23.2, "PBE0-D3(BJ)": -31.7, "r²SCAN-D4": -17.3, "LC-ωPBE-D3(BJ)": -33.4}}, {"form": "[Ti(OH)₄(H₂O)]", "spin": "singlet", "shape": "trigonal bipyramidal", "donors": {"OH": 4, "H₂O": 1}, "free_energy_above_it_with_no_outer_waters_kJ_per_mol": {"ωB97M-V": -15.1, "PBE0-D3(BJ)": -18.9, "r²SCAN-D4": -11.7, "LC-ωPBE-D3(BJ)": -19.8}}], "forms_compared_with_outer_waters": {"about": "Each is from its own search, and as DFT left it. Their free energies are by ωB97M-V and the learned potential's vibrations, and are unsure by about 10 kJ/mol. ", "forms": [{"form": "[Ti(OH)₄(H₂O)₂]", "spin": "singlet", "shape": "octahedral", "donors": {"OH": 4, "H₂O": 2}, "free_energy_kJ_per_mol": 0}, {"form": "[Ti(OH)₄(H₂O)]", "spin": "singlet", "shape": "trigonal bipyramidal", "donors": {"OH": 4, "H₂O": 1}, "free_energy_kJ_per_mol": 0}, {"form": "[Ti(OH)₄]", "spin": "singlet", "shape": "tetrahedral", "donors": {"OH": 4}, "free_energy_kJ_per_mol": 4}]}, "its_clusters_with_outer_waters": [{"hydrogen_bonds_given_to_the_outer_waters": 8, "hydrogen_bonds_taken_from_them": 6, "ωB97M-V_charge_on_them_e": 0.03, "B3LYP-D4_bonds_to_the_centre_Å": {"OH": [1.845, 1.846, 1.859, 1.969], "H₂O": [2.232, 2.536]}, "ωB97M-V_chemical_potential_less_that_with_no_outer_waters_kJ_per_mol": 7.1}, {"hydrogen_bonds_given_to_the_outer_waters": 6, "hydrogen_bonds_taken_from_them": 6, "ωB97M-V_charge_on_them_e": 0.01, "B3LYP-D4_bonds_to_the_centre_Å": {"OH": [1.823, 1.834, 1.872, 1.958], "H₂O": [2.372, 2.415]}, "ωB97M-V_chemical_potential_less_that_with_no_outer_waters_kJ_per_mol": -1.8}]}, {"species": "C₂F₃O₂⁻", "spin": "singlet", "ωB97M-V_most_negative_donor's_charge_e": -0.73, "ωB97M-V_levels_eV": {"highest filled": -10.246, "lowest empty": 1.077}, "ωB97M-V_dipole_D": 6.32, "ωB97M-V_SMD_solvation_energy_kJ_per_mol": -242.4, "CCSD_T1_diagnostic": 0.0149, "B3LYP-D4_zero_point_energy_kJ_per_mol": 67.6, "symmetry_number": 1, "searched": {"relaxations by the learned potential": 132, "constitutions ranked by DFT": 1, "forms that DFT began to relax": 2}, "its_clusters_with_outer_waters": [{"hydrogen_bonds_given_to_the_outer_waters": 0, "hydrogen_bonds_taken_from_them": 4, "ωB97M-V_charge_on_them_e": -0.23, "ωB97M-V_chemical_potential_less_that_with_no_outer_waters_kJ_per_mol": 12.7}, {"hydrogen_bonds_given_to_the_outer_waters": 0, "hydrogen_bonds_taken_from_them": 4, "ωB97M-V_charge_on_them_e": -0.25, "ωB97M-V_chemical_potential_less_that_with_no_outer_waters_kJ_per_mol": 9.7}, {"hydrogen_bonds_given_to_the_outer_waters": 0, "hydrogen_bonds_taken_from_them": 4, "ωB97M-V_charge_on_them_e": -0.25, "ωB97M-V_chemical_potential_less_that_with_no_outer_waters_kJ_per_mol": 10.7}]}, {"species": "[TiO(C₂F₃O₂)(OH)(H₂O)₃]", "spin": "singlet", "coordination_number": 6, "shape": "distorted octahedral", "opposite_each_other": ["H₂O and H₂O", "H₂O and O", "OH and carboxyl O of C₂F₃O₂"], "bonds_to_the_centre": [{"donor": "carboxyl O of C₂F₃O₂", "B3LYP-D4_lengths_Å": [2.11], "ωB97M-V_bond_orders": [0.35]}, {"donor": "O", "B3LYP-D4_lengths_Å": [1.645], "ωB97M-V_bond_orders": [1.94]}, {"donor": "OH", "B3LYP-D4_lengths_Å": [1.868], "ωB97M-V_bond_orders": [0.88]}, {"donor": "H₂O", "B3LYP-D4_lengths_Å": [2.13, 2.134, 2.491], "ωB97M-V_bond_orders": [0.34, 0.34, 0.13]}], "ωB97M-V_charges_e": {"Ti": 1.39, "C₂F₃O₂": -0.68, "H₂O, on average": 0.14, "OH": -0.44, "O": -0.68}, "most_positive_proton": {"on": "O", "ωB97M-V_charge_e": 0.446, "B3LYP-D4_bond_length_Å": 0.972}, "ωB97M-V_levels_eV": {"highest filled": -10.88, "lowest empty": 0.572}, "ωB97M-V_dipole_D": 12.67, "ωB97M-V_SMD_solvation_energy_kJ_per_mol": -175.5, "CCSD_T1_diagnostic": 0.0208, "B3LYP-D4_zero_point_energy_kJ_per_mol": 309.8, "symmetry_number": 1, "searched": {"relaxations by the learned potential": 176, "constitutions ranked by DFT": 27, "forms that DFT began to relax": 9}, "other_forms": [{"form": "[Ti(C₂F₃O₂)(OH)₃(H₂O)₂]", "spin": "singlet", "shape": "octahedral", "donors": {"carboxyl O of C₂F₃O₂": 1, "OH": 3, "H₂O": 2}, "free_energy_above_it_with_no_outer_waters_kJ_per_mol": {"ωB97M-V": -10.6, "PBE0-D3(BJ)": -13.2, "r²SCAN-D4": -16.9, "LC-ωPBE-D3(BJ)": -6.1}}, {"form": "[TiO(C₂F₃O₂)(OH)(H₂O)₂]", "spin": "singlet", "shape": "square pyramidal", "donors": {"carboxyl O of C₂F₃O₂": 1, "O": 1, "OH": 1, "H₂O": 2}, "free_energy_above_it_with_no_outer_waters_kJ_per_mol": {"ωB97M-V": 2.8, "PBE0-D3(BJ)": -1.9, "r²SCAN-D4": 4.6, "LC-ωPBE-D3(BJ)": -1.5}}], "B3LYP-D4_harmonic_wavenumbers_cm⁻¹": "15i 25 37 78 96 122 128 146 161 171 174 192 200 221 229 234 272 287 290 305 331 344 372 386 417 431 442 476 516 596 606 622 626 678 716 796 824 923 966 1102 1154 1206 1477 1574 1577 1584 1691 3239 3737 3764 3786 3792 3813 3843", "B3LYP-D4_atoms_Å": "Ti 0.000 0.000 0.000; O 3.580 0.278 -0.035; C 3.028 -0.706 0.468; C 3.920 -1.766 1.182; F 3.712 -1.722 2.514; F 5.225 -1.560 0.968; F 3.626 -3.011 0.769; O 1.796 -0.982 0.509; O 1.327 1.470 -0.786; O -1.366 1.271 0.100; O -0.378 -0.833 -1.367; O 0.652 0.971 2.199; O -0.910 -1.390 1.340; H 2.275 1.227 -0.596; H 1.189 2.371 -0.451; H -1.337 1.935 0.807; H 1.271 0.424 2.707; H -0.071 1.172 2.813; H -0.652 -1.352 2.276; H -0.902 -2.328 1.089", "forms_compared_with_outer_waters": {"about": "Each is from its own search, and as DFT left it. Their free energies are by ωB97M-V and the learned potential's vibrations, and are unsure by about 10 kJ/mol. ", "forms": [{"form": "[TiO(C₂F₃O₂)(OH)(H₂O)₃]", "spin": "singlet", "shape": "octahedral", "donors": {"carboxyl O of C₂F₃O₂": 1, "H₂O": 3, "OH": 1, "O": 1}, "free_energy_kJ_per_mol": 0}, {"form": "[Ti(C₂F₃O₂)(OH)₃(H₂O)₂]", "spin": "singlet", "shape": "octahedral", "donors": {"carboxyl O of C₂F₃O₂": 1, "OH": 3, "H₂O": 2}, "free_energy_kJ_per_mol": 10}]}, "its_clusters_with_outer_waters": [{"hydrogen_bonds_given_to_the_outer_waters": 6, "hydrogen_bonds_taken_from_them": 4, "ωB97M-V_charge_on_them_e": 0.17, "B3LYP-D4_bonds_to_the_centre_Å": {"carboxyl O of C₂F₃O₂": [2.101], "O": [1.66], "OH": [1.894], "H₂O": [2.064, 2.109, 2.535]}, "ωB97M-V_chemical_potential_less_that_with_no_outer_waters_kJ_per_mol": -11.2}], "the_first_cluster's_B3LYP-D4_atoms_Å": "Ti 0.000 0.000 0.000; O 3.044 1.243 1.385; C 2.657 0.100 1.634; C 3.430 -0.724 2.711; F 2.616 -1.040 3.737; F 4.475 -0.053 3.212; F 3.894 -1.877 2.194; O 1.685 -0.537 1.134; O 1.240 1.600 -0.591; O -1.552 0.938 -0.545; O 0.256 -0.999 -1.301; O -0.117 1.454 2.073; O -1.065 -1.293 1.206; H 1.938 1.810 0.072; H 0.750 2.418 -0.875; H -2.118 1.382 0.127; H -0.862 1.121 2.607; H -0.382 2.366 1.810; H -1.683 -0.849 1.849; H -1.584 -2.003 0.718; O -2.534 0.206 2.859; H -3.111 -0.041 3.596; H -2.980 0.939 2.371; O -0.007 2.576 -4.123; H -0.873 2.242 -4.448; H 0.498 1.745 -3.951; O -3.187 2.312 1.267; H -4.005 2.691 0.915; H -2.529 3.049 1.313; O -1.812 -2.138 -2.695; H -2.441 -1.380 -2.671; H -1.005 -1.764 -2.265; O 1.170 0.078 -3.745; H 0.534 -0.378 -4.344; H 0.920 -0.253 -2.856; O -0.546 3.327 -1.562; H -0.343 3.174 -2.522; H -1.095 2.546 -1.320; O -2.355 1.258 -4.878; H -3.077 1.587 -5.435; H -2.772 0.965 -4.029; O -3.205 0.248 -2.506; H -2.613 0.540 -1.754; H -4.114 0.332 -2.182; O -0.523 6.273 2.567; H 0.414 6.523 2.596; H -0.969 7.045 2.185; O -2.344 -3.157 -0.166; H -3.299 -3.173 0.001; H -2.249 -2.880 -1.110; O -0.891 -1.119 -5.233; H -1.442 -0.305 -5.250; H -1.232 -1.613 -4.458; O -1.004 3.935 1.211; H -0.812 4.796 1.654; H -0.758 4.036 0.272"}], "run_times": ["a search by a learned potential (OrbMol-v2, with a cheap continuum), with single points by B3LYP-D4 in C-PCM water in PySCF, 3 runs (3 to 18 atoms): 18 to 147 s each on 8 vCPUs (AMD EPYC, Intel Xeon).", "relaxation of the likeliest forms by B3LYP-D4 in C-PCM water, in PySCF, 3 runs (15 to 20 atoms): 50 to 1,226 s each on 8 vCPUs (AMD EPYC, Intel Xeon).", "a search by a learned potential (OrbMol-v2, with a cheap continuum), with single points and forces by B3LYP-D4 in C-PCM water in PySCF, 2 runs (18 to 23 atoms): 146 to 763 s each on 8 vCPUs (AMD EPYC, Intel Xeon).", "relaxation of the likeliest forms by B3LYP-D4 in C-PCM water, in PySCF, 2 runs (3 to 7 atoms): 17 to 52 s each on 4 vCPUs (AMD EPYC).", "vibrations by B3LYP-D4 in C-PCM water, in PySCF, 4 runs (3 to 12 atoms): 5 to 366 s each on 4 vCPUs (AMD EPYC).", "def2-TZVPD single points in PySCF, in four functionals in SMD water, and in ωB97M-V also in C-PCM and a vacuum, 12 runs (3 to 20 atoms): 11 to 1,043 s each on 4 vCPUs (AMD EPYC, Intel Xeon).", "vibrations by B3LYP-D4 in C-PCM water, in PySCF, 4 runs (15 to 20 atoms): 216 to 493 s each on 16 vCPUs (AMD EPYC).", "a search for forms with more bound waters by a learned potential (OrbMol-v2, with a cheap continuum), with single points by B3LYP-D4 in C-PCM water in PySCF, 2 runs (18 to 23 atoms): 66 to 89 s each on 8 vCPUs (AMD EPYC, Intel Xeon).", "a search of outer waters by a learned potential (OrbMol-v2, with a cheap continuum), 13 runs (43 to 56 atoms): 400 to 1,580 s each on 32 vCPUs (AMD EPYC, Intel Xeon).", "relaxation with outer waters by B3LYP-D4 in C-PCM water, in PySCF, 23 runs (43 to 56 atoms): 397 to 1,366 s each on 16 vCPUs (AMD EPYC, Intel Xeon).", "a search of outer waters by a learned potential (OrbMol-v2, with a cheap continuum), with a closed-shell stand-in for the centre, 10 runs (45 to 56 atoms): 612 to 1,769 s each on 32 vCPUs (AMD EPYC, Intel Xeon).", "def2-TZVPD single points in PySCF, in three functionals in SMD water, 11 runs (43 to 51 atoms): 698 to 1,201 s each on 16 vCPUs (AMD EPYC).", "vibrations with outer waters by B3LYP-D4 in C-PCM water, in PySCF, 10 runs (43 to 56 atoms): 1,324 to 2,682 s each on 32 vCPUs (AMD EPYC, Intel Xeon).", "def2-TZVPD single points in PySCF, in three functionals in SMD water, 2 runs (56 atoms): 1,019 to 1,207 s each on 32 vCPUs (AMD EPYC, Intel Xeon).", "ωB97M-V/def2-QZVPPD single point in SMD water, in PySCF, 3 runs (3 to 15 atoms): 8 to 223 s each on 4 vCPUs (AMD EPYC).", "ωB97M-V/def2-QZVPPD single point in SMD water, in PySCF (20 atoms): 281 s on 16 vCPUs (AMD EPYC)."]}